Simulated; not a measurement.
{"material": "amorphous Ba₃₀Si₃₀Zr₂₂La₁₈ oxide", "family": "optical oxide films and glasses", "design": {"base": "Ba", "second": "La", "second_percent": 18, "third": "Zr", "third_percent": 22, "fourth": "Si", "fourth_percent": 30}, "nominal_atomic_percent": {"Ba": 11.49, "La": 6.9, "O": 61.69, "Si": 11.49, "Zr": 8.43}, "method": "One cell of this glass, which learned potentials quenched from the melt and DFT then relaxed. One cell's values scatter about the glass's. Springs kept the hot anions from pairing. So fast a quench leaves more disorder than a real glass has, and the composition may really crystallise or unmix. VASP then calculated the cells in r²SCAN+rVV10 at one k-point, without spin. A cell counts as relaxed if no force is over 0.15 eV/Å. A learned potential proposes how the ions follow a strain or a field, and directions in which it slides are pinned. That can leave one cell's modulus a fifth too high. The moduli are Voigt's averages, an upper bound. Neighbours are counted within 1.32 times the cation's usual distance to its three nearest anions, and their means are over the cations. The mean bond length averages each kind of bond's median. The formation energy is from the elements' crystals and molecules, whose runs had their own cutoff and k-meshes, with no correction. The electrons' responses are plain r²SCAN's. The spectrum is of independent electrons on a finer mesh, with the empty bands raised by HSE06's shift. Tauc's line is fitted where α is 30,000 to 200,000 per cm, and no gap is given where it ends well below the cells' lowest transitions. The index is at 633 nm, from ε∞ in a finite field, with that spectrum's dispersion.", "check_against_measurements": {"summary": "Against measurements on dense films and bulk glasses of oxides and oxynitrides, this method's mean error, and its root-mean-square error in a change, were: density 1% low and 5% (45 cases); Young's modulus 18% low and 21% (29 cases); index 1% high and 3% (34 cases); dielectric constant κ 3% low and 37% (76 cases); Tauc gap 13% low and 23% (31 cases, and 1 with no value). Over amorphous materials of all sorts, they were 1% high and 2% for 50 bond lengths, and 1% high and 13% for 53 coordination numbers. No formation energy or thermal conductivity was compared.", "properties": {"density": {"bar": "met", "least_change_taken_as_resolved": "12%"}, "Young's modulus": {"bar": "missed, with an error in a change of 21% (23% among films), against a bar of 11% and 64% for predicting no change", "least_change_taken_as_resolved": "26%"}, "refractive index": {"bar": "missed, with an error in a change of 4.1% among films, against a bar of 3.5% and 19% for predicting no change", "least_change_taken_as_resolved": "7%"}, "dielectric constant κ": {"bar": "missed, with an error in a change of 37% (45% among films), against a bar of 15% and 90% for predicting no change", "least_change_taken_as_resolved": "57%"}, "Tauc gap": {"bar": "missed, with an error in a change of 23%, against a bar of 9% and 39% for predicting no change", "least_change_taken_as_resolved": "26%"}, "mean bond length": {"bar": "missed, with an error in a change of 2.7% among films, against a bar of 2% and 22% for predicting no change", "least_change_taken_as_resolved": "4%"}, "mean coordination number": {"bar": "missed, with an error in a change of 13% (15% among films), against a bar of 10% and 69% for predicting no change", "least_change_taken_as_resolved": "17%"}}}, "atoms_in_the_cell": {"Ba": 12, "La": 6, "O": 61, "Si": 12, "Zr": 8}, "density_g_per_cm3": 4.755, "youngs_modulus_gpa": 63.081, "mean_coordination": 5.868, "mean_bond_length_angstrom": 2.327, "formation_energy_ev_per_atom": -3.395, "static_dielectric_constant": 13.723, "refractive_index": 1.826, "tauc_gap_ev": 5.602, "bulk_modulus_gpa": 60.968, "shear_modulus_gpa": 23.758, "electronic_dielectric_constant": 3.257, "hse06_gap_between_levels_at_gamma_ev": 5.205, "failures": [], "structure_from_the_learned_potential": {"cubic_cell_side_angstrom": 11.712, "positions_angstrom": {"Ba": [[2.638, 10.422, 10.381], [9.529, 7.234, 0.498], [8.621, 0.069, 7.095], [10.034, 8.645, 4.731], [1.842, 3.493, 6.915], [4.308, 0.092, 6.559], [8.579, 2.7, 0.329], [9.891, 4.71, 8.365], [8.687, 11.386, 2.626], [1.121, 6.708, 9.941], [5.123, 10.167, 2.256], [10.766, 4.168, 3.961]], "La": [[1.659, 2.6, 10.875], [1.365, 11.621, 2.908], [3.481, 6.779, 4.615], [3.529, 5.088, 1.391], [6.62, 5.227, 6.069], [4.439, 5.114, 9.166]], "O": [[4.876, 1.212, 1.218], [7.041, 10.004, 4.252], [1.06, 7.979, 6.149], [1.343, 4.778, 0.3], [7.97, 11.704, 0.085], [7.748, 8.817, 6.565], [6.183, 1.658, 10.776], [7.181, 6.98, 10.45], [6.384, 7.393, 4.699], [8.309, 10.131, 9.279], [3.699, 0.405, 3.372], [8.615, 7.472, 2.895], [0.776, 11.023, 5.384], [4.498, 6.557, 7.044], [3.625, 2.228, 5.539], [8.247, 2.316, 2.925], [11.122, 1.247, 6.762], [10.756, 5.305, 10.789], [1.529, 5.533, 5.229], [8.547, 2.465, 8.582], [0.676, 9.206, 9.148], [11.196, 2.933, 0.223], [3.799, 7.521, 9.624], [7.51, 5.385, 0.894], [4.441, 4.675, 5.078], [8.475, 3.516, 5.386], [0.352, 2.428, 8.869], [5.996, 8.826, 9.051], [3.584, 1.056, 10.518], [10.537, 9.617, 11.462], [4.183, 3.358, 11.5], [4.135, 3.08, 3.015], [6.126, 2.605, 4.675], [0.519, 5.757, 7.645], [9.926, 11.532, 4.864], [5.369, 10.178, 11.243], [6.356, 0.513, 8.45], [10.71, 6.301, 5.558], [3.026, 9.723, 7.66], [10.657, 9.87, 7.289], [7.17, 4.751, 3.601], [11.045, 10.104, 2.347], [2.302, 1.818, 1.627], [5.15, 5.904, 11.422], [6.903, 4.285, 10.235], [2.507, 4.248, 9.292], [7.757, 6.182, 7.772], [0.96, 11.098, 0.555], [1.36, 0.071, 8.085], [5.636, 3.661, 7.704], [3.479, 8.211, 0.551], [9.722, 7.835, 9.263], [5.18, 9.286, 6.037], [0.871, 8.463, 0.848], [10.638, 0.153, 9.183], [2.199, 6.82, 2.482], [2.601, 9.446, 2.725], [0.137, 1.584, 4.218], [6.329, 8.033, 1.174], [4.801, 6.27, 2.804], [10.693, 5.127, 1.694]], "Si": [[6.626, 8.893, 5.355], [0.012, 0.966, 8.304], [11.669, 9.87, 0.867], [3.733, 1.633, 2.329], [7.574, 3.22, 4.067], [0.491, 6.414, 6.163], [11.321, 0.498, 5.294], [4.56, 3.137, 4.634], [6.756, 5.566, 11.204], [4.685, 1.827, 11.399], [11.406, 4.542, 0.382], [2.291, 8.226, 1.7]], "Zr": [[7.881, 7.988, 8.541], [6.889, 6.605, 2.655], [6.872, 11.188, 10.32], [0.958, 9.798, 7.162], [10.426, 9.789, 9.393], [5.309, 8.104, 11.137], [4.447, 8.354, 7.844], [6.704, 2.512, 8.909]]}}, "structure_relaxed_by_dft": {"cubic_cell_side_angstrom": 11.647, "positions_angstrom": {"Ba": [[2.638, 10.381, 10.309], [9.476, 7.23, 0.456], [8.53, 0.031, 6.988], [10.038, 8.6, 4.676], [1.771, 3.398, 6.903], [4.381, 0.044, 6.225], [8.549, 2.622, 0.288], [9.846, 4.633, 8.343], [8.621, 11.219, 2.567], [1.095, 6.668, 9.913], [5.076, 10.061, 2.238], [10.766, 4.144, 3.939]], "La": [[1.633, 2.586, 10.871], [1.352, 11.574, 2.908], [3.476, 6.829, 4.645], [3.526, 5.094, 1.43], [6.632, 5.164, 6.016], [4.397, 5.079, 9.084]], "O": [[4.88, 1.156, 1.224], [6.926, 9.992, 4.259], [1.15, 7.935, 6.136], [1.361, 4.77, 0.345], [7.881, 11.567, 0.069], [7.616, 8.832, 6.572], [6.141, 1.607, 10.683], [7.112, 6.912, 10.332], [6.488, 7.295, 4.681], [8.254, 10.035, 9.213], [3.722, 0.398, 3.413], [8.569, 7.552, 2.833], [0.806, 11.018, 5.392], [4.506, 6.513, 7.038], [3.58, 2.27, 5.513], [8.167, 2.221, 2.857], [11.026, 1.286, 6.748], [10.686, 5.209, 10.768], [1.58, 5.48, 5.243], [8.464, 2.406, 8.455], [0.683, 9.156, 9.102], [11.154, 2.927, 0.44], [3.734, 7.497, 9.559], [7.504, 5.345, 0.855], [4.462, 4.712, 4.978], [8.471, 3.466, 5.305], [0.219, 2.449, 8.92], [5.943, 8.82, 9.019], [3.532, 1.072, 10.483], [10.46, 9.613, 11.412], [4.182, 3.338, 11.512], [4.144, 3.069, 2.983], [6.096, 2.58, 4.663], [0.514, 5.723, 7.629], [9.897, 11.493, 4.802], [5.269, 10.119, 11.193], [6.267, 0.461, 8.341], [10.7, 6.294, 5.505], [3.049, 9.772, 7.599], [10.603, 9.827, 7.237], [7.145, 4.691, 3.517], [11.029, 10.053, 2.358], [2.313, 1.772, 1.639], [5.118, 5.854, 11.36], [6.846, 4.223, 10.137], [2.48, 4.189, 9.265], [7.773, 6.15, 7.684], [0.975, 11.063, 0.548], [1.261, 0.1, 8.134], [5.571, 3.631, 7.611], [3.461, 8.11, 0.586], [9.686, 7.774, 9.235], [5.02, 9.069, 5.855], [0.867, 8.415, 0.82], [10.434, 0.173, 9.145], [2.138, 6.774, 2.533], [2.564, 9.395, 2.731], [0.187, 1.63, 4.231], [6.368, 8.007, 1.106], [4.803, 6.423, 2.772], [10.685, 5.254, 1.748]], "Si": [[6.561, 8.811, 5.311], [11.554, 0.991, 8.319], [11.618, 9.834, 0.859], [3.751, 1.604, 2.335], [7.547, 3.162, 4.001], [0.536, 6.38, 6.147], [11.266, 0.543, 5.285], [4.539, 3.158, 4.606], [6.719, 5.503, 11.113], [4.669, 1.808, 11.354], [11.354, 4.549, 0.473], [2.259, 8.16, 1.718]], "Zr": [[7.839, 7.932, 8.507], [6.889, 6.574, 2.625], [6.782, 11.082, 10.222], [0.983, 9.782, 7.14], [10.355, 9.74, 9.337], [5.268, 8.047, 11.071], [4.41, 8.333, 7.809], [6.624, 2.455, 8.805]]}}, "run_times": ["melt and quench on the learned potential PET-MAD-S 1.6 (with VASP's single points, to correct its pressure), 6 runs (97 to 104 atoms): 3,847 to 7,412 s each on 4 vCPUs (AMD EPYC, Intel Xeon).", "r²SCAN+rVV10 relaxation in VASP, 6 runs (97 to 104 atoms): 471 to 2,283 s each on 16 vCPUs (AMD EPYC, Intel Xeon).", "r²SCAN response to a field in VASP, 4 runs (97 to 104 atoms): 1,619 to 5,652 s each on 16 vCPUs (AMD EPYC, Intel Xeon).", "r²SCAN+rVV10 force constants in VASP, 4 runs (97 to 104 atoms): 1,097 to 1,646 s each on 16 vCPUs (AMD EPYC).", "r²SCAN+rVV10 elastic constants in VASP, 6 runs (97 to 104 atoms): 1,005 to 2,730 s each on 16 vCPUs (AMD EPYC).", "HSE06 levels in VASP, 4 runs (97 to 104 atoms): 403 to 542 s each on 16 vCPUs (AMD EPYC).", "r²SCAN optical spectrum in VASP, 4 runs (97 to 104 atoms): 1,519 to 3,029 s each on 16 vCPUs (AMD EPYC, Intel Xeon)."]}